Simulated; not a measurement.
{"formula": "InGa7N8", "space_group": "Cm", "property": "point defect", "of": {"defect": "N on Ga's site", "site": ["Ga", "4b", 0.3363, 0.2496, 0.1729]}, "method": {"name": "r²SCAN supercell at one k-point, searched from several starting structures in PBEsol, corrected for its size, and set against HSE06's band edges", "program": "VASP 6.6.1, with our DFT code for the band edges and the permittivity, and pydefect 0.10.1 for the correction", "known_error": "This sort of defect wasn't checked systematically, but donors' levels deeper than 0.1 eV were 0.4 eV from measured ones on average, and anion vacancies' 0.6 eV; formation energies were 0.5 eV off for Schottky and Frenkel pairs, nearly all in halides, and a like calculation of neutral oxygen vacancies was 0.8 eV off."}, "notes": ["The remaining notes are on the crystal's structure and ground state.", "The gap in r²SCAN is typically 20 to 30% too narrow, by our tests."], "caution": "Some of these results are doubtful; see the notes after them.", "structure": {"cell": {"a": 10.509, "b": 6.455, "c": 7.669, "beta": 133.15}, "sites": [["In", "2a", 0, 0, 0], ["Ga", "2a", 0.0865, 0, 0.6668], ["Ga", "2a", 0.501, 0, 0.0054], ["Ga", "2a", 0.578, 0, 0.6665], ["Ga", "4b", 0.2498, 0.2524, 0.5026], ["Ga", "4b", 0.3363, 0.2496, 0.1729], ["N", "2a", 0.2018, 0, 0.0009], ["N", "2a", 0.2747, 0, 0.6686], ["N", "2a", 0.69, 0, 0.0039], ["N", "2a", 0.7544, 0, 0.6489], ["N", "4b", 0.0246, 0.2636, 0.1807], ["N", "4b", 0.4376, 0.2522, 0.5038]], "relaxed_in": "r²SCAN", "starting_structure": "an ordered model of a disordered alloy, made by putting other elements into a structure from the Materials Project or the Crystallography Open Database and relaxing it with the learned potential PET-OMat"}, "values": {"host_band_gap_eV": 2.69, "stable_charges": [2, 1, 0, -1], "further_charges_may_be_stable": true, "transition_levels": [{"charges": "+2/+1", "above_valence_band_eV": 0.98, "below_conduction_band_eV": 1.71}, {"charges": "+1/0", "above_valence_band_eV": 1.17, "below_conduction_band_eV": 1.52}, {"charges": "0/-1", "above_valence_band_eV": 2.08, "below_conduction_band_eV": 0.61}], "formation_energy_with_fermi_level_at_valence_band_top_eV": {"+2": 4.13, "+1": 5.11, "0": 6.28, "-1": 8.36, "-2": 11.79}, "formation_energy_with_fermi_level_in_mid_gap_eV": 6.28, "growth_for_these_energies": {"chemical_potentials_from_elements_at_0_K_eV": {"N": -0.2, "Ga": -1.11}, "in_equilibrium_with": ["the phases into which the crystal would decompose, in its place", "elemental In", "solid GaN from the Materials Project"]}, "unpaired_electrons": {"+2": 0, "+1": 1, "0": 0, "-1": 1}, "capture_of_a_carrier": {"charge_before": 1, "captures": "electron", "zero_phonon_line_eV": 1.52, "relaxation_energy_eV": 1.26, "mean_phonon_energy_meV": 36, "huang_rhys_factor": 34.8, "classical_barrier_to_nonradiative_capture_eV": 0.01, "emission_peak_if_radiative_eV": null, "emission_width_at_300_K_eV": null}}, "ground_state": {"method": "r²SCAN", "program": "our DFT code", "energy_above_hull_meV_per_atom": 30, "magnetic_order": "none"}, "notes_on_the_results": {"notes": ["Charges from +2 to −2 were calculated, in a supercell of 64 atoms whose images lie 10.0 Å apart. There, at one mean-value k-point, away from Γ, VASP relaxed 19 defect structures with PBEsol, and then, with r²SCAN, the best at each charge that the defect held. A relaxation stops, often at its first step in the second functional, once it is predicted to gain under 4 meV more in the first or 8 meV in the second, and that gain is counted. One that runs out of steps may have up to 50 meV left. The size correction (after Kumagai and Oba) uses a static permittivity of 10.0 to 11.0 by axis. Of three sites it is on the one that is lowest at a charge of +2, by 0.21 and 0.88 eV in PBEsol. Its other charges were started only there, and on another site its levels may differ. Of the five sites that Ga has, only three were calculated.", "Aligned by the mean electrostatic potential, HSE06's valence-band top lies 0.55 eV below r²SCAN's, and its conduction-band bottom 0.28 eV above r²SCAN's, whose gap is 1.87 eV with the supercell's settings. Unless it is said below, a deep level stays put while those edges move, so its depth changes by that edge's shift.", "At a charge of +2, it has 3 N at 1.36 to 1.40 Å, where Ga had 4 N at 1.94 to 1.98 Å, and lies 0.7 Å off the site. At a charge of +1, with one unpaired electron and 51% of the atoms' spin on one N, it has 3 N at 1.42 to 1.46 Å, where Ga had 4 N at 1.94 to 1.98 Å, and lies 0.5 Å off the site. At a charge of 0, it has 2 N at 1.37 to 1.42 Å, where Ga had 4 N at 1.94 to 1.98 Å, and lies 0.5 Å off the site. At a charge of −1, with one unpaired electron and 65% of the atoms' spin on one N, it has 2 N at 1.44 Å, where Ga had 4 N at 1.94 to 1.98 Å, and lies 0.6 Å off the site.", "By these energies the crystal can't form from N₂ at 1000 K and 1 bar (−1.03 eV for N), so, of the growths that its competing phases allow, the one that needs the least of that gas is taken, whether or not it is the best. These energies put the crystal 30 meV per atom above its competing phases of other formulas, which is within the functional's error, so it is taken as level with them, which narrows the chemical potentials' range or fixes them.", "At a charge of +1 the defect can capture an electron from the conduction-band bottom, which frees 1.52 eV. The atoms then move, by 4.8 amu^½ Å in mass-weighted distance, and give 1.26 eV to phonons, so the emission peaks at 0.26 eV. Of that relaxation, 0.16 eV is the correction for the cell's size, mostly for the ions' polarisation beyond it. The motion and its forces are only those within the cell. By the forces that set off that motion, the phonons' mean energy is 36 meV, and so the Huang–Rhys factor is 35. That makes the band 0.50 eV wide at half its height in the cold, and 0.65 eV at 300 K. The two states' parabolas cross 0.01 eV up, which is the classical barrier to capture without light. Any error in HSE06's gap passes into these energies. Stiff modes rule the phonons' mean energy, so the Huang–Rhys factor is a lower bound. By these energies so much of what the capture frees goes to phonons that it would hardly give light, so its peak and width are only for information. In our tests in GaN, this method's emission peaks were 0.15 to 0.9 eV too low.", "A separate search, for the crystal's doping limits, found this defect lower, with a formation energy at the valence-band top of 3.71 eV at a charge of +3 and 3.91 eV at +2, though perhaps on another site. So a stable charge or a level may be missing or wrong here.", "The charge +1 is stable by only 0.10 eV, which is within this method's error, so it may not be stable at all. Only the nearest neighbours are listed, so longer bonds may be left out. HSE06 often makes so wide a gap too narrow, by a few tenths of an eV or, in the widest, by over 2 eV, so levels may lie further from one edge or both than is given, and one just inside the true gap may be missed. The edges' error also passes into the formation energies of charged states, and of those with a shallow or localised carrier."]}, "run_times": {"this_property": ["Our DFT code, r²SCAN single point (16 atoms, 45 k-points): 10 s on 4 vCPUs (AMD EPYC).", "Our DFT code, HSE06 single point (16 atoms, 45 k-points): 62 s on 16 vCPUs (AMD EPYC).", "Our DFT code, r²SCAN single point with band energies (16 atoms, 100 k-points, bands at 4 k-points): 15 s on 4 vCPUs (AMD EPYC).", "Our DFT code, r²SCAN DFPT Γ-point phonons, permittivity and Born charges with their ground state (16 atoms, 96 k-points, 336-point k-mesh for the density and further k-points of its own for the field's response): 2.1 min on 16 vCPUs (AMD EPYC).", "pydefect, finite-size charge corrections, 19 runs: 2 to 3 s each on 4 vCPUs, summing to 41 s.", "Its runs, timed or not, include those on the perfect crystal, and any on an element, but not those behind its hull of competing phases."]}}